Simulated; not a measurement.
{"formula": "K2S3O6", "space_group": "Pnma", "property": "orbital make-up of the electronic states", "method": {"name": "r²SCAN, with Löwdin's projections of the states", "program": "our DFT code", "known_error": "In our tests on 61 crystals, our DFT code and VASP agreed within 0.05 eV on a centre and 1 point on a share nine times in ten, but another choice of orbitals often changes a share by 10 to 60% of itself, and typically moves a centre by 0.1 eV, or by 0.3 for an early metal's d and 0.7 for a metal's p."}, "notes": ["Our DFT code projects the states on free atoms' orbitals, made orthogonal by Löwdin's method, and our own script averages over energy, so counts and shares are approximate.", "A shell's centre is the mean energy of the middle 80% of its filled states, over all its element's atoms, and its marks are the means around their 10% and 90% points. Its count includes its share of the bonds, so a formally empty shell has one too.", "What a shell has below the lowest energy that is counted, as in the 2s bands of N, O and F, is left out, so its count can be short.", "Energies are from the valence-band top, and states are counted down to −12 eV, or −17 for K 3p. A shell may have gaps between its marks, so its centre is a mean and needn't be a level. Weight in a distant band can pull a mark far out, and the centre too.", "The shares of the highest filled and the lowest empty state are means over any states that are degenerate with them. Those within 0.3 eV can differ, since a flatter band nearby can outweigh that state.", "The rest of the states lies in shells that aren't named, such as most elements' outer s, or in no orbital, as between the atoms. Most metals' empty p shells aren't projected on, so their neighbours' counts and shares take in part of that weight.", "The remaining notes are on the crystal's structure and ground state.", "The gap in r²SCAN is typically 20 to 30% too narrow, by our tests."], "caution": "The crystal's structure or ground state is in some doubt; see the notes after the results.", "values": {"filled_shells": {"K 3p": {"electrons_per_atom": 6.0, "centre_eV": -11.79, "lower_mark_eV": -11.9, "upper_mark_eV": -11.7}, "S 3p": {"electrons_per_atom": 2.4, "centre_eV": -4.25, "lower_mark_eV": -8.7, "upper_mark_eV": -0.4}, "O 2p": {"electrons_per_atom": 4.9, "centre_eV": -3.53, "lower_mark_eV": -7.0, "upper_mark_eV": -1.3}}, "shares_within_0.3_eV_of_the_valence_band_top_percent": {"S 3p": 76, "O 2p": 23, "the rest": 1}, "shares_within_0.3_eV_of_the_conduction_band_bottom_percent": {"S 3p": 55, "O 2p": 17, "the rest": 28}, "shares_of_the_highest_filled_state_percent": {"S 3p": 76, "O 2p": 23, "the rest": 1}, "shares_of_the_lowest_empty_state_percent": {"S 3p": 53, "O 2p": 17, "the rest": 30}}, "structure": {"cell": {"a": 9.819, "b": 5.726, "c": 13.688}, "sites": [["K", "4c", 0.1322, 0.25, 0.0906], ["K", "4c", 0.1766, 0.25, 0.7607], ["S", "4c", 0.0313, 0.25, 0.3216], ["S", "4c", 0.0929, 0.25, 0.4699], ["S", "4c", 0.3053, 0.25, 0.4697], ["O", "4c", 0.3255, 0.25, 0.5757], ["O", "4c", 0.3838, 0.25, 0.1651], ["O", "8d", 0.0828, 0.0375, 0.2761], ["O", "8d", 0.1445, 0.5381, 0.9227]], "relaxed_in": "r²SCAN", "starting_structure": "a measured one from the Crystallography Open Database"}, "ground_state": {"method": "r²SCAN", "program": "our DFT code", "energy_above_hull_meV_per_atom": 41, "magnetic_order": "none"}, "notes_on_the_results": {"notes": ["The highest energy at which K 3p holds most of the states is −11.70 eV, and the next band begins 1.25 eV above that.", "The remaining notes are on the crystal's structure and ground state.", "The crystal's relaxation moved far from the starting structure."]}, "run_times": {"this_property": ["Our DFT code, r²SCAN single point with density of states (44 atoms, 45 k-points, 240-point k-mesh for the density of states): 95 s on 16 vCPUs (AMD EPYC)."]}}